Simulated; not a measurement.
{"defect": "interstitial O", "place": "6.2 Å into the amorphous SiO₂ from interface 1, Si(111) under SiO₂", "stack": "SiO₂ on Si(111)", "series": ["interstitial O in a stack of SiO₂ on Si(111), by its depth at interface 2, Si(111) under SiO₂"], "model": "The clean cell has 273 atoms and is 11.5 × 13.3 Å in the plane. It repeats 18 Å of Si and 12 Å of amorphous SiO₂, with no vacuum. In the plane the Si has r²SCAN's lattice constant (a = 5.444 Å). The film is one small, fully bonded network of about 2.3 g/cm³, which stands in for the glass. The channel's atoms with one, two and three bonds to O number 10, 1 and 0 at interface 1, and 10, 0 and 0 at interface 2. The cell is one of 48 networks that were annealed by switching bonds under a model of springs, with six H atoms on chosen sorts of site. The learned potential PET-MAD relaxed the lowest, and r²SCAN chose among eight for a low energy, a clean gap, a small field in the channel and a usual density. The cell was aged until 47 anneals and pushes with PET-MAD proposed nothing that r²SCAN put 0.01 eV lower. r²SCAN then relaxed its atoms and its period. A real interface has many local structures, and this is only one.", "method": "Plane-wave PAW DFT in our DFT code, with waves that fade out about a cutoff of 510 eV and end at 561, the one k-point (¼, ¼, ¼) and 0.01 eV of Gaussian smearing. The meta-GGA r²SCAN and the screened hybrid HSE06 each relaxed all the atoms, at a fixed lattice. The learned potential PET-MAD, which knows no charge, relaxed 74 starts near this site and proposed 31 forms. Rough neutral single points, and then the relaxed states' orbitals, suggested which charges could be stable with the Fermi level between about -1.6 and 2.7 eV on HSE06's scale below. No charge past ±4 was tried, nor past ±2 in a cell that differs from the clean one only by an O atom or an added H. r²SCAN relaxed the likeliest forms, and some that were built by rule, with the charge +1, 0, −1 or −2. In each charge that it held, it also relaxed any new form among the lowest two that another learned potential found from those forms and 32 or more distortions. That search had two rounds, whose starts and forms are counted together, repeats included. The second had more and other distortions, and handed up to twice as many forms to r²SCAN. HSE06 relaxed the lowest of them and further starts, with the charge +1, 0, −1 or −2. Each charge's lowest state was then solved again, in every functional, with a free spin and a search for lower electronic states. A charge counts only if it stays at the defect. Its periodic images are removed by this study's own solution of Komsa and Pasquarello's model, with a Gaussian charge and a fitted dipole between layers of calculated permittivity, lined up at the far atoms. As a check, HSE06 relaxed each state again in a cell of twice the area, without that search. A layer's band edges are calculated apart, in the same functional on a k-mesh, and lined up by the potential at its inner atoms. They are the bulk material's, and lack a thin layer's confinement, though a monolayer's are those of the lone sheet. A crystal's have r²SCAN's shift from spin–orbit coupling, which nothing else has, and a glass's lie in the tails of its bands. No energy has vibrations or temperature.", "known_errors": "Against 10 measured levels of dangling bonds at Si and SiC under SiO₂, HSE06 was 0.58 eV off on average (28% of the gap). That failed our check, as it did no better between like cases than predicting no change. On Si its +1/0 levels were on average 0.31 eV too low (28%), and its 0/−1 levels 0.13 eV too high (12%). On SiC those of a C adatom over a second-layer C, which may not be the measured centre, were 2.01 eV too high (62%). Against 46 measured levels of main-group defects in bulk crystals, placed in the middle of such stacks' channels, HSE06 gave a value for 43, and was 0.13 eV off on average (7% of the gap). That missed our marks, but beat predicting no change between like cases. Against 24 measured levels of transition metals placed likewise, HSE06 was 0.18 eV off on average (13% of the gap). That passed our check. Against 9 measured levels in insulators, which are less surely assigned, HSE06 gave a value for 7, and was 0.54 eV off on average (8% of the insulator's calculated gap), mostly too low. That missed our marks, but beat predicting no change between like cases. Against 36 measured valence offsets at insulators, HSE06 was 0.73 eV off on average (36% of their size), mostly too low. That missed our marks, but beat predicting no change between like cases. HSE06's isotropic hyperfine couplings were a median of 22% from 9 measured ones. That missed our marks, but beat predicting no change between like cases. This stack's HSE06 barrier for holes from Si into amorphous SiO₂, as a mean over its interfaces, is 0.90 eV (20%) under the median of 4 laboratories' measurements. This stack's HSE06 barrier for electrons from the valence edge of Si into amorphous SiO₂, as a mean over its interfaces, is 0.34 eV (8%) under the median of 2 laboratories' measurements. A 4×4 k-mesh moved r²SCAN's formation energies of seven defects by up to 0.03 eV (about 1%) in a stack on Si that is 12 Å wide, and a Si vacancy's by 0.18 eV (about 5%) in one of 11 Å. The search for forms had one round unless the method says two, and it can miss a lower one, above all in a glass. After one round, a harder search put some charge over 0.1 eV lower in r²SCAN in 18 of 70 random defects, by 0.55 eV on average (19% of those formation energies) and up to 1.3. After two, a third round did so in 8 of 50 others, by 0.47 eV on average (23% of those formation energies) and up to 1.0. A state with fewer than two unpaired electrons had our DFT code's light search for lower electronic states, and its standard one lowered none of 180 such states. In 139 defects, VASP's r²SCAN levels on the same structures differed by 0.02 eV on average (0.8% of the first layer's HSE06 gap).", "notes": ["In HSE06 these atoms have left their sites in the clean stack, by up to 1.6 Å: in charge −2, O215. The energies and levels of such a charge include that rearrangement.", "In HSE06's charge 0 the added atom has pushed one of the stack's own over 2 Å away. The place given is the added atom's, and the trap may lie several Å from it.", "A cell of twice the area moves HSE06's energy of charge −2 by +0.31 eV, so the values aren't converged to better than that.", "The defect may have further levels in its own layer's wider gap, since a charge whose orbital lies in the bands of Si can't be kept on it here.", "In charge −2 it lies 4.5 Å into the amorphous SiO₂ from interface 2, Si(111) under SiO₂."], "conventions": "Edges, levels and orbitals count from each functional's own valence edge of Si, where that layer comes nearest to the defect. A formation energy has the Fermi level there, and exchanges atoms with O₂ molecules. Atoms keep their numbers in the clean stack. The near atoms' places count from the defect's centre, with z across the layers. Each is at its periodic image nearest that, so a bond may cross the cell's edge. An IAO charge is an atom's charge in our DFT code's intrinsic atomic orbitals. A distortion includes any shift of whole layers against each other, which so small a cell can exaggerate.", "band_edges_eV": {"HSE06": {"Si": {"valence": 0.0, "conduction": 1.13}, "amorphous SiO₂": {"valence": -3.57, "conduction": 3.9}}, "HISS": {"Si": {"valence": 0.0, "conduction": 1.41}, "amorphous SiO₂": {"valence": -4.07, "conduction": 4.47}}, "TASK": {"Si": {"valence": 0.0, "conduction": 1.0}, "amorphous SiO₂": {"valence": -3.34, "conduction": 5.16}}, "r²SCAN": {"Si": {"valence": 0.0, "conduction": 0.76}, "amorphous SiO₂": {"valence": -3.0, "conduction": 3.37}}, "G₀W₀ from HSE06, in the bulk crystal, on HSE06's scale, with no like correction to the defect's levels": {"known_error": "G₀W₀'s edges aren't shown to be better than the hybrids'. It has no vertex terms or vibrations, its gap of Si is 1.41 eV, or 26% over the 1.12 measured at room temperature, and a start from r²SCAN made seven crystals' gaps 6 to 15% narrower.", "Si": {"valence": -0.55, "conduction": 0.86}}}, "lowest held charges as the Fermi level rises through the gap of Si": {"HSE06": ["0", "−2"], "HISS": ["0", "−2"], "TASK": ["−2"], "r²SCAN": ["−2"]}, "charge_transition_levels": [{"charges": "0/−2", "eV": {"HSE06": 0.33, "HISS": 0.56, "TASK": -0.02, "r²SCAN": -0.05}, "against Si": {"in the gap": ["HSE06", "HISS"], "under the valence edge": ["TASK", "r²SCAN"]}, "in_HSE06": {"both_charges_can_be_the_lowest": true, "mass_weighted_distortion_angstrom_root_u": 26.8, "note": "The two charges differ in their bonds, so the distortion and any relaxation energy include that rebonding, which may have a barrier.", "from the edges of Si, eV": {"over_valence": 0.33, "under_conduction": 0.8}, "from the edges of amorphous SiO₂, eV": {"over_valence": 3.9, "under_conduction": 3.57}, "eV in a cell of twice the area": 0.47}}], "charge_states": [{"charge": "0", "formation_energy_eV": {"HSE06": 1.63, "HISS": 1.67, "r²SCAN": 1.56}, "in_HSE06": {"net_spin_moment_mu_B": 0, "atoms": [{"atom": "O274", "bonds_angstrom": {"Si163": 1.592, "Si157": 1.61}, "bond_angles_degrees": [146.1], "iao_charge": -0.92}, {"atom": "Si157", "bonds_angstrom": {"O259": 1.592, "O220": 1.603, "O274": 1.61, "O230": 1.62}, "bond_angles_degrees": [104.8, 105.7, 108.6, 109.1, 113.4, 115.4], "iao_charge": 1.85, "iao_charge_in_the_clean_stack": 1.86}, {"atom": "O241", "bonds_angstrom": {"O245": 1.429, "Si163": 1.66}, "bond_angles_degrees": [112.1], "iao_charge": -0.48, "iao_charge_in_the_clean_stack": -0.92}, {"atom": "Si163", "bonds_angstrom": {"O274": 1.592, "O251": 1.606, "O190": 1.609, "O241": 1.66}, "bond_angles_degrees": [102.9, 106.9, 109.1, 111.0, 112.7, 113.8], "iao_charge": 1.85, "iao_charge_in_the_clean_stack": 1.85}, {"atom": "O245", "bonds_angstrom": {"O241": 1.429, "Si182": 1.66}, "bond_angles_degrees": [116.9], "iao_charge": -0.48, "iao_charge_in_the_clean_stack": -0.92}], "new_bonds_angstrom": {"Si157–O274": 1.61, "Si163–O274": 1.59, "O241–O245": 1.43}, "broken_bonds_angstrom": {"Si157–O241": 3.42, "Si163–O245": 2.57}, "largest_move_of_a_host_atom_angstrom": {"within 5 Å": 2.08, "beyond": 0.51}, "included_correction_for_periodic_images_eV": 0.0, "near_atoms_angstrom": {"O274": [0.0, 0.0, 0.0], "Si163": [-0.87, 1.07, 0.8], "Si157": [0.75, -0.35, -1.38], "O259": [2.28, -0.04, -1.11], "O241": [-0.47, 2.5, 0.05], "O230": [0.45, -1.92, -1.65], "O251": [-2.43, 0.81, 0.5], "O190": [-0.57, 1.06, 2.38], "O220": [0.27, 0.5, -2.66], "O267": [-2.94, -1.27, -0.99], "Si167": [-3.61, -0.08, -0.16], "Si188": [-0.24, 0.15, 3.68], "H151": [0.17, -3.73, 0.6], "O245": [-1.32, 3.57, 0.46], "O238": [1.29, -0.36, 3.62], "Si171": [3.84, -0.07, -0.79], "O207": [-1.14, -1.17, 3.6], "Si182": [-2.82, 3.66, -0.23]}}, "change of HSE06's formation energy in a cell of twice the area, eV": 0.02, "higher_forms_without_the_electronic_search": {"HSE06": [{"eV_higher": 0.09, "net_spin_moment_mu_B": 0, "new_bonds_angstrom": {"Si157–O274": 1.61, "Si163–O274": 1.59, "Si182–O241": 1.66, "O241–O245": 1.42}, "broken_bonds_angstrom": {"Si157–O241": 4.27, "Si163–O241": 2.57, "Si182–O245": 2.65}}], "r²SCAN": [{"eV_higher": 0.11, "net_spin_moment_mu_B": 0, "new_bonds_angstrom": {"Si157–O274": 1.61, "Si163–O274": 1.59, "Si182–O241": 1.66, "O241–O245": 1.45}, "broken_bonds_angstrom": {"Si157–O241": 4.26, "Si163–O241": 2.57, "Si182–O245": 2.66}}, {"eV_higher": 0.29, "net_spin_moment_mu_B": 0, "new_bonds_angstrom": {"Si157–O274": 1.65, "O241–O274": 1.5}, "broken_bonds_angstrom": {"Si157–O241": 2.36}}, {"eV_higher": 0.46, "net_spin_moment_mu_B": 0, "new_bonds_angstrom": {"Si167–O274": 1.65, "O194–O274": 1.47}, "broken_bonds_angstrom": {"Si167–O194": 2.37}}, {"eV_higher": 0.61, "net_spin_moment_mu_B": 0, "new_bonds_angstrom": {"Si167–O274": 1.64, "O267–O274": 1.49}, "broken_bonds_angstrom": {"Si167–O267": 2.32}}, {"eV_higher": 0.64, "net_spin_moment_mu_B": 0, "new_bonds_angstrom": {"Si167–O274": 1.65, "O251–O274": 1.48}, "broken_bonds_angstrom": {"Si167–O251": 2.49}}, {"eV_higher": 0.92, "net_spin_moment_mu_B": 0, "new_bonds_angstrom": {"Si167–O274": 1.65, "O251–O274": 1.46}, "broken_bonds_angstrom": {"Si167–O251": 2.54}}]}}, {"charge": "−2", "formation_energy_eV": {"HSE06": 2.29, "HISS": 2.78, "r²SCAN": 1.47}, "in_HSE06": {"net_spin_moment_mu_B": 0, "atoms": [{"atom": "O274", "bonds_angstrom": {"Si167": 1.584, "Si164": 1.744}, "bond_angles_degrees": [135.0], "iao_charge": -0.95}, {"atom": "Si167", "bonds_angstrom": {"O274": 1.584, "O267": 1.609, "O251": 1.614, "O194": 1.625}, "bond_angles_degrees": [106.3, 107.8, 107.9, 108.4, 111.4, 115.1], "iao_charge": 1.81, "iao_charge_in_the_clean_stack": 1.83}, {"atom": "O215", "bonds_angstrom": {"Si179": 1.583, "Si171": 1.707}, "bond_angles_degrees": [139.5], "iao_charge": -0.92, "iao_charge_in_the_clean_stack": -0.92}], "new_bonds_angstrom": {"Si164–O274": 1.74, "Si167–O274": 1.58, "Si171–O215": 1.71}, "broken_bonds_angstrom": {"Si167–O215": 4.18}, "largest_move_of_a_host_atom_angstrom": {"within 5 Å": 1.3, "beyond": 1.57}, "localised_orbitals": [{"eV": -1.85, "spin": "both", "filling": 1.0, "share_on_the_near_atoms": 0.48, "largest_shares": {"O274": 0.28, "O251": 0.05, "O207": 0.04}}], "included_correction_for_periodic_images_eV": 0.54, "near_atoms_angstrom": {"O241": [0.51, 0.57, -0.07], "Si163": [-0.85, 0.92, 0.72], "Si157": [1.11, -0.01, -1.45], "O251": [-1.94, -0.17, 0.33], "O230": [0.73, -1.6, -1.55], "O190": [-0.58, 1.0, 2.32], "O245": [-1.42, 2.35, 0.2], "O220": [0.38, 0.7, -2.72], "O259": [2.66, 0.35, -1.52], "Si167": [-3.2, -1.14, 0.63], "H151": [0.26, -3.56, 0.6], "Si188": [-0.3, 0.06, 3.62], "O207": [-1.06, -1.32, 3.44], "O274": [-2.73, -2.22, 1.69], "O238": [1.28, -0.3, 3.69], "O267": [-3.71, -1.74, -0.77], "Si171": [4.3, 0.0, -1.2], "O194": [-4.45, -0.32, 1.26], "Si164": [-2.44, -2.22, 3.41], "Si179": [-4.96, 1.89, -2.08], "O215": [5.66, 0.61, -2.05]}}, "change of HSE06's formation energy in a cell of twice the area, eV": 0.31, "higher_forms_without_the_electronic_search": {"r²SCAN": [{"eV_higher": 0.09, "net_spin_moment_mu_B": 0, "new_bonds_angstrom": {"Si164–O274": 1.75, "Si167–O274": 1.59, "Si171–O215": 1.75}, "broken_bonds_angstrom": {"Si167–O215": 3.62}}, {"eV_higher": 0.5, "net_spin_moment_mu_B": 0, "new_bonds_angstrom": {"Si163–O274": 1.76, "Si164–O274": 1.6}, "broken_bonds_angstrom": {"Si164–O198": 2.87}}, {"eV_higher": 0.6, "net_spin_moment_mu_B": 0, "new_bonds_angstrom": {"Si164–O274": 1.6, "Si167–O274": 1.76}, "broken_bonds_angstrom": {"Si164–O198": 2.86}}, {"eV_higher": 0.74, "net_spin_moment_mu_B": 0, "new_bonds_angstrom": {"Si163–O274": 1.75, "Si188–O274": 1.7}}, {"eV_higher": 0.85, "net_spin_moment_mu_B": 0, "new_bonds_angstrom": {"Si164–O274": 1.7, "Si165–O274": 1.68}}, {"eV_higher": 0.89, "net_spin_moment_mu_B": 0, "new_bonds_angstrom": {"Si163–O274": 1.9, "Si167–O274": 1.73, "Si182–O274": 1.8}}]}}], "to_add_to_HSE06's_formation_energies_eV": {"with O from amorphous SiO₂ that is in equilibrium with the element Si": 4.29}, "charges_tried_and_not_held": {"HSE06": {"+1": "a hole lay in the stack's own filled states, wholly or in part", "−1": "a hole lay in the stack's own filled states, wholly or in part"}, "r²SCAN": {"+1": "a hole lay in the stack's own filled states, wholly or in part", "−1": "a hole lay in the stack's own filled states, wholly or in part"}}, "agreement_of_the_functionals": {"formation_energies_of_one_sign": "2 of 2"}, "run_times": ["r²SCAN relaxation in our DFT code (273 atoms): 68 s on 16 vCPUs (AMD EPYC).", "search of the defect's forms with the learned potential PET-MAD, 2 runs (274 atoms): 481 to 842 s each on 16 vCPUs (AMD EPYC, Intel Xeon).", "r²SCAN single point with a search for lower states in our DFT code (273 atoms): 159 s on 16 vCPUs (AMD EPYC).", "r²SCAN rough single points on the proposed forms in our DFT code, 8 runs (274 atoms): 115 to 226 s each on 16 vCPUs (AMD EPYC 9755, Intel Xeon 6975P-C, Intel Xeon Platinum 8488C).", "r²SCAN relaxation in our DFT code, 20 runs (273 to 274 atoms): 12 to 21 s each on one H100.", "relaxations with a learned potential, and not DFT, 4 runs (274 atoms): 8 to 19 s each on one shared H100.", "r²SCAN single point with a search for lower states in our DFT code, 3 runs (274 atoms): 11 to 13 s each on one H100.", "HSE06 relaxation in our DFT code (273 atoms): 340 s on 16 vCPUs (AMD EPYC).", "HSE06 single point with a search for lower states in our DFT code (273 atoms): 35 s on one H200.", "HSE06 relaxation in our DFT code, 7 runs (274 to 547 atoms): 17 to 51 s each on one H100.", "HSE06 single point with a search for lower states in our DFT code, 2 runs (274 atoms): 36 to 37 s each on one H100.", "HISS single point with a search for lower states in our DFT code, 2 runs (274 atoms): 51 to 53 s each on one H100.", "HISS single point with a search for lower states in our DFT code (273 atoms): 85 s on one H200.", "TASK single point with a search for lower states in our DFT code, 2 runs (274 atoms): 12 s each on one H100.", "TASK single point with a search for lower states in our DFT code (273 atoms): 125 s on 16 vCPUs (AMD EPYC).", "HSE06 relaxation in our DFT code (546 atoms): 43 s on one H200."]}